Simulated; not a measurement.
{"layers_of": "NH3", "formula": "H3N", "series": "Only the coverage changes.", "face": "CoSi(100)", "about": "Part of a network of reactions for the thermal atomic layer deposition of CoSi on itself. The slab was cut from the crystal at rev-vdW-DF2's lattice (a = 4.419 Å), and is 7.5 Å thick, with its lowest 50% of atoms held and Co and Si outermost. In rev-vdW-DF2 it had the lowest surface energy, by only 1 to 3%, of 29 endings of 6 low-index faces that aren't polar, each in its smallest cell, at chemical potentials midway between those of the film's equilibria with its two neighbouring solids. In rev-vdW-DF2's tests of this slab with Cl, CO and an adatom, a finer k-mesh than the energies' moved an energy of adsorption by up to 0.008 eV (0.5%), a wider cell (where the site was the same) by 0.005 eV (0.3%), and more held layers by 0.01 eV (0.7%), where the percentages are of those energies' mean size. The clean slab has no moment in rev-vdW-DF2, but r²SCAN+rVV10 has a magnetic state that is 20 meV an atom lower, which isn't used.", "method": "Plane-wave PAW DFT in our DFT code. rev-vdW-DF2 made the structures and vibrations, from starts that learned potentials proposed, and r²SCAN+rVV10, optB88-vdW and RPBE are single points on those structures. optB88-vdW is close kin to rev-vdW-DF2, so their agreement shows little. RPBE has no dispersion, so it binds large fragments too weakly, to the slab and to each other. A star marks what is adsorbed. Energies are electronic, with no zero-point energy unless they say so. PET-MAD ran with D3 dispersion. The slab is Co48Si48, with its lowest 48 atoms held, in a cell of 1.17 nm² by 22.5 Å, with a dipole correction. Its k-mesh is 2×2 shifted for structures and 3×3 for energies, which are extrapolated from a Gaussian smearing of 0.2 eV. Each energy had a search for lower electronic states. rev-vdW-DF2's also tested for a magnet, and the other methods have spin only where it found one. Each layer is the lowest that was found with every copy whole and touching the slab, and with no atom of the slab over about 1.8 Å from its site. It has to repeat with the cell, so an order that doesn't fit is missed. Copies may not come within bonding distance, of about 1.25 single bonds, except by metal, Si or B atoms, or as bare P. Nothing here tests a layer against breaking up, or against a compound of the film.", "known_errors": ["Against 9 binding energies of H, O and small molecules on Ru, Rh and Ir, derived from measurements, the mean absolute error was 0.33 eV (29% of the mean size) in rev-vdW-DF2, 0.49 (43%) in r²SCAN+rVV10, 0.33 (29%) in optB88-vdW and 0.29 (25%) in RPBE. In rev-vdW-DF2, all of them were too strong. RPBE's error is mostly that of NH₃ and two alkanes, which it binds too weakly or not at all. In rev-vdW-DF2, 7 differences between them of over 0.2 eV (0.61 on average) were 25% off, and 100% had the right sign. So rev-vdW-DF2 missed our pass mark (0.2 eV and 25%, with differences under 50% off and 85% right in sign). Trends between faces are barely tested. No measured case had a halogen, a precursor or a large ligand, or was on Mo or a compound.", "Against the 7 densest layers seen in vacuum on Ru and Rh, the mean absolute error was 0.10 of a layer (17% of the mean size) in rev-vdW-DF2, 0.14 (23%) in r²SCAN+rVV10, 0.10 (17%) in optB88-vdW and 0.08 (14%) in RPBE. Ours end where one more molecule binds by under 30 kT, partly at assumed temperatures, and Cl's and Br's were 56% and 31% too dense in rev-vdW-DF2, though slow sticking may limit the measured ones. Against 2 measured falls of binding with coverage on Ru, the mean absolute error was 0.18 eV (41% of the mean size) in rev-vdW-DF2, 0.15 (34%) in r²SCAN+rVV10, 0.18 (40%) in optB88-vdW and 0.07 (16%) in RPBE. So rev-vdW-DF2 met our pass mark (20% in the layers, and 0.2 eV and 50% in the falls). No measured case was of a large ligand, or on Mo or a compound.", "For 42 random fragments and faces, a search twice as long from another seed differed by 0.010 eV a copy on average over 216 counts (4% of their mean change with coverage), and 0.24 at worst, where no atom of the slab had moved by over 0.8 Å. Where one had, it was 0.037 eV a copy on average over 69 counts (11% of their mean change with coverage), and 0.23 at worst.", "In 54 random cases with no spin in the narrower cells, VASP's r²SCAN+rVV10 gave the changes in a copy's mean energy with coverage within 0.011 eV of this program's on average (2.4% of their mean size), and 0.05 eV at worst."], "search": "At each count the learned potential PET-MAD began 64 to 96 relaxations, of ordered and random arrangements and of changes to the lowest. Another learned potential also ranked the lowest, with short anneals. DFT relaxed up to 3 of each count, and a lower one may exist.", "reaction": "NH3(g) → NH3*", "how_to_read": "A further copy's energy is the mean for those added since the row before. Structures have z from the clean slab's highest atom, and leave out H. Distances between copies leave out H. Only the last listed copy vibrates, with everything else still, and it needn't be a typical one.", "clean_face_in_rev-vdW-DF2": {"sides_Å": [[12.5, 0.0], [-3.12, 9.37]], "repeats_of_its_smallest_cell": 6, "work_function_eV": 4.79, "highest_atoms_Å": "Si 7.82 3.70 -2.17; Si 10.94 0.57 -2.17; Si 1.57 3.70 -2.17; Si 4.69 0.57 -2.17; Si 4.69 6.82 -2.17; Si -1.56 6.82 -2.17; Co 5.61 4.66 -2.16; Co 8.74 1.54 -2.16; Co -0.64 4.66 -2.16; Co 2.48 1.54 -2.16; Co 2.48 7.79 -2.16; Co 8.73 7.79 -2.16; Co 4.73 2.49 -0.87; Co 4.74 8.74 -0.87; Co 10.98 2.49 -0.86; Co -1.52 8.74 -0.87; Co 1.61 5.62 -0.87; Co 7.86 5.61 -0.87; Si 6.86 1.55 -0.64; Si 6.86 7.79 -0.64; Si 0.61 1.55 -0.64; Si 0.61 7.80 -0.64; Si 3.73 4.67 -0.64; Si 9.98 4.67 -0.64; Si 6.35 4.07 0.00; Si 9.47 0.95 0.00; Si 0.10 4.08 0.00; Si 3.22 0.95 0.00; Si 3.22 7.20 0.00; Si 9.47 7.20 0.00; Co 8.46 3.07 -0.07; Co 8.46 9.32 -0.07; Co 2.21 3.08 -0.07; Co 2.21 9.33 -0.07; Co 5.34 6.20 -0.07; Co -0.91 6.20 -0.07"}, "layers": [{"copies": 1, "per_nm²": 0.9, "each_further_copy_eV": {"rev-vdW-DF2": -1.23, "r²SCAN+rVV10": -1.38, "optB88-vdW": -1.21, "RPBE": -0.78, "range": "0.60 eV, 52% of their mean size (0.17 eV without RPBE)", "signs": "agree"}, "in_rev-vdW-DF2": {"copies_by_their_bonds": {"N to 1 Co": 1}, "bonds_to_the_slab_Å": {"N–Co": "2.03"}, "mean_bader_charge_e": 0.13, "work_function_eV": 4.02, "largest_move_of_a_slab_atom_Å": 0.13, "the_last_copy's_wavenumbers_cm-1": "109 127 157 354 608 626 1178 1598 1600 3329 3428 3445", "structure_Å": "N -0.63 6.51 2.04"}}, {"copies": 4, "per_nm²": 3.4, "each_further_copy_eV": {"rev-vdW-DF2": -0.98, "r²SCAN+rVV10": -1.13, "optB88-vdW": -0.97, "RPBE": -0.51, "range": "0.62 eV, 69% of their mean size (0.16 eV without RPBE)", "signs": "agree"}, "mean_of_all_copies_eV": {"rev-vdW-DF2": -1.04, "r²SCAN+rVV10": -1.19, "optB88-vdW": -1.03, "RPBE": -0.58}, "in_rev-vdW-DF2": {"copies_by_their_bonds": {"N to 1 Co": 4}, "bonds_to_the_slab_Å": {"N–Co": "2.04"}, "to_the_nearest_other_copy_Å": "4.60", "mean_bader_charge_e": 0.07, "work_function_eV": 2.52, "largest_move_of_a_slab_atom_Å": 0.13, "the_last_copy's_wavenumbers_cm-1": "126 128 151 337 588 609 1137 1579 1589 3290 3390 3436", "structure_Å": "N 2.59 3.61 1.98; N 5.72 0.23 2.02; N 11.97 0.23 2.02; N 8.84 3.61 1.98"}}, {"copies": 6, "per_nm²": 5.1, "each_further_copy_eV": {"rev-vdW-DF2": -0.69, "r²SCAN+rVV10": -0.78, "optB88-vdW": -0.68, "RPBE": -0.19, "range": "0.59 eV, 101% of their mean size (0.10 eV without RPBE)", "signs": "agree"}, "mean_of_all_copies_eV": {"rev-vdW-DF2": -0.93, "r²SCAN+rVV10": -1.05, "optB88-vdW": -0.91, "RPBE": -0.45}, "in_rev-vdW-DF2": {"copies_by_their_bonds": {"N to 1 Co": 6}, "bonds_to_the_slab_Å": {"N–Co": "2.05"}, "to_the_nearest_other_copy_Å": "4.42", "mean_bader_charge_e": 0.02, "work_function_eV": 2.23, "largest_move_of_a_slab_atom_Å": 0.14, "the_last_copy's_wavenumbers_cm-1": "114 124 166 326 573 578 1101 1567 1584 3274 3377 3415", "structure_Å": "N 5.77 0.41 2.00; N 8.89 3.53 2.00; N 5.77 6.66 2.00; N -0.48 6.66 2.00; N 12.02 0.41 2.00; N 2.64 3.53 2.00"}}], "denser_layers": "With 7 copies PET-MAD's relaxations left no such layer: a copy rose out of contact with the slab (32 starts). DFT didn't try that count. So the last row is where the search ended, and a real layer may saturate before or after it.", "whether_the_methods_agree_on_further_copies": {"margin_eV": 0.05, "on_each_member's_sign": {"agree": 3, "disagree": 0}, "on_each_pair's_order": {"agree": 3, "disagree": 0}}, "at_equilibrium": {"about": "Which of these counts, or none, has the lowest free energy under 10 Pa of NH3 as an ideal gas. Every copy is given the last one's harmonic vibrations, or the nearest row's where that copy isn't bound as most are, with modes under 50 cm⁻¹ raised to that. The entropy of their arrangement is left out, so it's rough, and it says nothing of how fast the layer forms, or of whether it reacts instead.", "°C": [200, 300, 400], "copies": {"rev-vdW-DF2": [1, 0, 0], "r²SCAN+rVV10": [1, 0, 0], "optB88-vdW": [1, 0, 0], "RPBE": [0, 0, 0]}, "the_next_lowest_in_rev-vdW-DF2": ["0, at +0.04 eV a cell", "1, at +0.18 eV a cell", "1, at +0.41 eV a cell"]}, "run_times": ["a search for a fragment's layers with the learned potential PET-MAD (128 atoms): 1,660 s on 16 vCPUs (AMD EPYC).", "anneals by molecular dynamics, and relaxations with a learned potential, and not DFT, 3 runs (100 to 120 atoms): 116 to 133 s each on one shared H100.", "relaxations with a learned potential, and not DFT, 3 runs (100 to 120 atoms): 1 to 2 s each on one shared H100.", "rev-vdW-DF2 relaxation of a slab in our DFT code, 9 runs (96 to 120 atoms): 26 to 180 s each on 16 vCPUs (AMD EPYC).", "rev-vdW-DF2 single point on a slab in our DFT code, with a search for lower electronic states, 5 runs (96 to 120 atoms): 20 to 644 s each on 16 vCPUs (AMD EPYC).", "r²SCAN+rVV10 single point on a slab in our DFT code, with a search for lower electronic states, 4 runs (96 to 120 atoms): 140 to 236 s each on 16 vCPUs (AMD EPYC).", "optB88-vdW single point on a slab in our DFT code, with a search for lower electronic states, 4 runs (96 to 120 atoms): 38 to 80 s each on 16 vCPUs (AMD EPYC).", "RPBE single point on a slab in our DFT code, with a search for lower electronic states, 4 runs (96 to 120 atoms): 33 to 58 s each on 16 vCPUs (AMD EPYC).", "rev-vdW-DF2 force constants of an adsorbate by finite differences in our DFT code, 3 runs (100 to 120 atoms): 453 to 594 s each on 16 vCPUs (AMD EPYC)."]}